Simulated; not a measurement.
{"formula": "Zr6FeAl2", "space_group": "P-62m", "property": "relaxed structure and formation energy", "method": {"name": "r²SCAN", "program": "dft", "known_error": "On magnetic metals in our tests, it missed measured formation enthalpies by 0.08 eV per atom and volumes by 2% on average."}, "notes": ["A learned potential took the relaxation's first steps, and DFT finished it. No distortion of lower symmetry was looked for, except any that an order of spins or orbitals brings, so the crystal may be unstable against one.", "The hull is built from a list of measured and predicted phases of these elements, in the same method. Most of those were relaxed by a learned potential and then loosely by DFT, which in a few left the potential's cell as it was.", "In our tests the cohesive energies of 22 transition metals missed by 0.4 eV per atom on average, and a compound carries its elements' errors in proportion.", "The states at the Fermi level are averaged over about 0.1 eV.", "A label such as Zr1 counts that element's sites, in the structure's order.", "The formation energy is relative to ω-Zr (lower in r²SCAN than its usual form), ferromagnetic bcc Fe and fcc Al.", "Our list of phases has no other structure of this formula, so none was compared.", "r²SCAN puts the magnetic metals Cr, Fe and Co too low in energy beside many of their compounds, so one that has been made can seem unstable, most of all where that element is among its competing phases. In our tests, the formation energies of CoSb, Co₂P, Zr₂Co, HfCo₂, FeGe, FeSi and Cr₃Si lay about 0.1 to 0.2 eV per atom above measured ones, but those of Pt's alloys with Cr or Fe (CrPt₃, FePt, FePt₃ and Fe₃Pt) lay about as far below.", "A non-collinear magnetic order, of which none was calculated, may be lower.", "r²SCAN can give a metal moments that are too large, or that the real one lacks, and can choose the wrong order."], "structure": {"cell": {"a": 7.952, "c": 3.332}, "sites": [["Zr", "3f", 0.3975, 0, 0], ["Zr", "3g", 0.7493, 0, 0.5], ["Fe", "1a", 0, 0, 0], ["Al", "2d", "1/3", "2/3", 0.5]], "relaxed_in": "r²SCAN", "before_relaxation": {"source": "a measured one from the Crystallography Open Database", "space_group": "P-62m", "cell": {"a": 7.921, "c": 3.36}, "sites": [["Zr", "3f", 0.3965, 0, 0], ["Zr", "3g", 0.7469, 0, 0.5], ["Fe", "1a", 0, 0, 0], ["Al", "2d", "1/3", "2/3", 0.5]]}}, "values": {"formation_energy_eV_per_atom": -0.267, "energy_above_hull_meV_per_atom": 40, "cohesive_energy_eV_per_atom": 5.38, "band_gap_eV": 0.0, "states_at_fermi_level_per_eV_per_atom": 0.98, "unenhanced_sommerfeld_coefficient_mJ_per_K2_per_mol_of_atoms": 2.31, "density_g_per_cm3": 5.98, "volume_Å3_per_atom": 20.28, "magnetic_order": "antiferromagnetic", "kind_of_order_is_decided_in_this_method": true, "net_moment_μB_per_formula_unit": 0.0, "dimensions_of_bonding": 3, "is_polar": false, "nearest_neighbours_Å": {"Zr–Fe": 2.6, "Zr–Al": 2.95}, "neighbours": {"Zr1": "4 Al at 2.95 Å, 1 Fe at 3.16 Å and 8 Zr (4 at 3.23, 2 at 3.26 and 2 at 3.33 Å)", "Zr2": "2 Fe at 2.60 Å (80° apart), 2 Al at 3.03 Å and 10 Zr at 3.23 to 3.45 Å", "Fe": "9 Zr (6 at 2.60 and 3 at 3.16 Å)", "Al": "9 Zr (6 at 2.95 and 3 at 3.03 Å)"}, "shortest_distances_of_other_pairs_Å": {"Fe–Fe": 3.33, "Al–Al": 3.33}, "lowest_mixture_of_other_formulas": [{"formula": "Zr3Al", "space_group": "Pm-3m", "share_of_atoms": 0.756, "formation_energy_eV_per_atom": -0.309, "structure_is_from": "the Materials Project"}, {"formula": "ZrFe2", "space_group": "Fd-3m", "share_of_atoms": 0.167, "formation_energy_eV_per_atom": -0.199, "structure_is_from": "the Materials Project"}, {"formula": "Zr4Al3", "space_group": "P6/mmm", "share_of_atoms": 0.078, "formation_energy_eV_per_atom": -0.512, "structure_is_from": "the Materials Project"}], "energy_above_that_mixture_meV_per_atom": 40}, "measured": ["Measured at an unlisted temperature: a = 7.921 Å and c = 3.360 Å (Yanson et al., Zeitschrift für Kristallographie - New Crystal Structures 212, 504, 1997; COD 8104156). The relaxed volume is 0.1% smaller. In the measured cell, the relaxed fractional coordinates put every atom within 0.02 Å of its measured place.", "Measured: volume 20.29 Å³/atom (diffraction)."], "notes_on_the_results": {"notes": ["The relaxed crystal is itself among the listed phases, one from the Materials Project, and the Materials Project or the COD lists a sample in its space group."]}, "run_times": {"relaxation_and_ground_state": ["r²SCAN single point, 9 runs (9 atoms): from 7 s (300 k-points, light settings) to 1.7 min (275 k-points, spin-polarised, light settings) on 4 vCPUs (AMD EPYC), summing to 5.7 min.", "r²SCAN single point, 12 runs (spin-polarised): from 29 s (18 atoms, 150 k-points, light settings) to 5.2 min (36 atoms, 144 k-points, light settings) on 16 vCPUs, summing to 19 min.", "r²SCAN relaxation, 2 runs (spin-polarised): 2.1 min (9 atoms, 275 k-points, 6 steps) and 3.1 min (18 atoms, 360 k-points, 4 steps) on 16 vCPUs (AMD EPYC).", "r²SCAN single point with band energies (18 atoms, 360 k-points, bands at 128 k-points, spin-polarised): 3.2 min on 16 vCPUs (AMD EPYC).", "Together these used 7.6 vCPU-hours."]}}